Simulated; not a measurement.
{"formula": "TlNi2IrO6", "space_group": "R3", "property": "electric field gradients and quadrupole couplings", "method": {"name": "r²SCAN+U (U = 2.4 eV on Ni)", "program": "our DFT code", "known_error": "These runs use our DFT code's usual PAW data, as the ground state did."}, "notes": ["The gradients are for atoms at rest. Vzz is the tensor's principal value of largest size. A coupling is the size of eQVzz/h, for the isotope's tabulated quadrupole moment Q (Stone, IAEA, INDC(NDS)-0833, 2021). A site's number counts its element's sites in the structure's order.", "Spin–orbit coupling is left out, which can move the gradients at and beside Tl and Ir. In our tests it moved some heavy elements' by next to nothing, and Bi's in Bi₂Se₃ by over half.", "We haven't compared a gradient at Tl with measurement, so the known error doesn't cover it.", "The gradients are those of the magnetic state, whose order, uneven filling of the orbitals or slight distortion can give a site a gradient or an asymmetry that the structure's symmetry forbids. Where it makes a site's atoms differ, the largest is given. An NQR line leaves out the hyperfine field of that order, which would split it.", "The gradient at Ir depends on how its open d shell is filled, which spin–orbit coupling, left out here, can change. In our tests on four salts of Fe with nearly degenerate d orbitals, the splittings were mostly 1.6 to 3 times too large.", "The remaining notes are on the crystal's structure and ground state.", "The magnetic orders were compared without spin–orbit coupling, which is strong on Ir, and can change which is lowest.", "r²SCAN+U can choose the wrong magnetic order, or give one to a crystal that really has none."], "caution": "The crystal's structure or ground state is in some doubt; see the notes after the results.", "values": {"sites": {"Tl": {"Vzz_1e21_V_per_m2": 23.8, "asymmetry": 0.0}, "Ni1": {"Vzz_1e21_V_per_m2": 0.34, "asymmetry": 0.0, "isotope": "61Ni", "quadrupole_coupling_size_MHz": 1.33, "highest_NQR_line_MHz": 0.667}, "Ni2": {"Vzz_1e21_V_per_m2": 0.2, "asymmetry": 0.0, "isotope": "61Ni", "quadrupole_coupling_size_MHz": 0.776, "highest_NQR_line_MHz": 0.388}, "Ir": {"Vzz_1e21_V_per_m2": 6.48, "asymmetry": 0.0, "Vzz_axis": "along c", "isotope": "191Ir", "quadrupole_coupling_size_MHz": 128, "highest_NQR_line_MHz": 63.9}, "O1": {"Vzz_1e21_V_per_m2": 6.54, "asymmetry": 0.56, "isotope": "17O", "quadrupole_coupling_size_MHz": 4.05, "highest_NQR_line_MHz": 1.15}, "O2": {"Vzz_1e21_V_per_m2": 7.15, "asymmetry": 0.33, "isotope": "17O", "quadrupole_coupling_size_MHz": 4.43, "highest_NQR_line_MHz": 1.3}}}, "structure": {"cell": {"a": 5.266, "c": 13.99}, "sites": [["Tl", "3a", 0, 0, 0], ["Ni", "3a", 0, 0, 0.2132], ["Ni", "3a", 0, 0, 0.728], ["Ir", "3a", 0, 0, 0.5242], ["O", "9b", 0.0022, 0.3449, 0.7928], ["O", "9b", 0.0724, 0.7085, 0.2835]], "relaxed_in": "r²SCAN+U (U = 2.4 eV on Ni)", "starting_structure": "a calculated one from the Alexandria database"}, "ground_state": {"method": "r²SCAN+U", "program": "our DFT code", "energy_above_hull_meV_per_atom": 84, "magnetic_order": "ferrimagnetic"}, "notes_on_the_results": {"notes": ["By Löwdin's projections in our DFT code, Ir's d orbitals hold 6.78 electrons, and dxy + dx²−y² − (dxz + dyz)/2 − dz² is +0.02, with z along the axis of Vzz. These counts move charge from anions to cations, so they compare only between sites with like neighbours, and to about 0.03 electron. A positive imbalance makes Vzz more positive, but uneven p orbitals, which aren't counted, often outweigh it.", "The gradient at Ir is less sure than the known error says.", "The gradient at Ni1 and Ni2 is less sure than the known error says. In our repeats of gradients over 0.3 × 10²¹ V/m² that passed our other checks, our DFT code's and VASP's sizes differed by over a quarter at 17 of 48 sites of Ni, against 4% of the sites of most other elements.", "At Tl, Ni1, Ni2, O1 and O2, a coarser mesh of k-points may change the gradient by up to a quarter, or by 0.04 × 10²¹ V/m² where it is small.", "The remaining notes are on the crystal's structure and ground state.", "The Ir ions lie on a symmetry axis and, by a rough count from the net moment, may have their d level partly filled, and no run started from a Jahn–Teller distortion that alternates from ion to ion. So r²SCAN+U could have missed a gap that needs such a distortion, or an order of the orbitals or charges.", "The electrons with a U may settle in several states, and this is the lowest that a search found in this cell.", "The crystal comes out as a metal with its U, which suits insulators: a U favours moments, and an order of charges or orbitals that would open a gap can be missed.", "We don't give the band gap with spin–orbit coupling, which is in doubt."]}, "run_times": {"this_property": ["Our DFT code, r²SCAN+U single point with electric field gradients (10 atoms, 3,584 k-points, spin-polarised): 1.9 min on 16 vCPUs (Intel Xeon).", "Our DFT code, r²SCAN+U single point with electric field gradients on a coarser k-mesh as a check (10 atoms, 12×12×12 k-mesh, spin-polarised): 92 s on 16 vCPUs (Intel Xeon).", "Our DFT code, r²SCAN+U single point (10 atoms, 800 k-points, spin-polarised): 42 s on 16 vCPUs (AMD EPYC).", "Together these used 67 vCPU-minutes."]}}